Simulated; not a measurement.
{"formula": "NaCdAuTe2", "space_group": "Pccm", "property": "electric field gradients and quadrupole couplings", "method": {"name": "r²SCAN+rVV10", "program": "dft", "known_error": "These runs use's own PAW data, which differ from the ground state's."}, "notes": ["The gradients are for atoms at rest. Vzz is the tensor's principal value of largest size. A coupling is the size of eQVzz/h, for the isotope's tabulated quadrupole moment Q (Stone, IAEA, INDC(NDS)-0833, 2021).", "Spin–orbit coupling is left out, which can move the gradients at and beside Au and Te. In our tests it moved some heavy elements' by next to nothing, and Bi's in Bi₂Se₃ by over half.", "The remaining notes are on the crystal's structure and ground state.", "The gap in r²SCAN+rVV10 is typically 20 to 30% too narrow, by our tests.", "With spin–orbit coupling a gap in r²SCAN+rVV10 is usually too narrow, so it needn't be nearer the real one than the gap without."], "structure": {"cell": {"a": 5.243, "b": 7.357, "c": 7.686}, "sites": [["Na", "2e", 0, 0, 0.25], ["Cd", "2h", 0.5, 0.5, 0.25], ["Au", "2d", 0.5, 0, 0], ["Te", "4q", 0.2182, 0.2928, 0]], "relaxed_in": "r²SCAN+rVV10", "starting_structure": "a calculated one from the Alexandria database"}, "values": {"sites": {"Na": {"Vzz_1e21_V_per_m2": 0.29, "asymmetry": 0.45, "isotope": "23Na", "quadrupole_coupling_size_MHz": 0.722, "highest_NQR_line_MHz": 0.373}, "Cd": {"Vzz_1e21_V_per_m2": -4.18, "asymmetry": 0.35}, "Au": {"Vzz_1e21_V_per_m2": -50.6, "asymmetry": 0.02, "Vzz_axis": "towards a neighbouring Te", "isotope": "197Au", "quadrupole_coupling_size_MHz": 670, "highest_NQR_line_MHz": 335}, "Te": {"Vzz_1e21_V_per_m2": 18.9, "asymmetry": 0.47}}}, "ground_state": {"method": "r²SCAN+rVV10", "program": "dft", "energy_above_hull_meV_per_atom": 42, "magnetic_order": "none"}, "notes_on_the_results": {"notes": ["Among the atoms of Au, Vzz lies along 2 different directions.", "By Löwdin's projections in the DFT code, Au's d orbitals hold 9.79 electrons, and dxy + dx²−y² − (dxz + dyz)/2 − dz² is +0.17, with z along the axis of Vzz. These counts move charge from anions to cations, so they compare only between sites with like neighbours, and to about 0.03 electron. A positive imbalance makes Vzz more positive, but uneven p orbitals, which aren't counted, often outweigh it.", "The gradient at Au is less sure than the known error says. Those of linear gold(I) were 11 to 38% too small, and those of square-planar gold(III) up to 1.9 mm/s off, most of all where the measured one is near zero."]}, "run_times": {"this_property": ["r²SCAN+rVV10 single point with electric field gradients (10 atoms, 128 k-points): 18 s on 4 vCPUs (Intel Xeon).", "r²SCAN+rVV10 single point (10 atoms, 128 k-points): 45 s on 4 vCPUs (Intel Xeon).", "Together these used 4.2 vCPU-minutes."]}}